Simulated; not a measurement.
{"material": "amorphous Ta₂O₅", "defect": "Na in place of Ta", "method": "These results are calculated by density functional theory, in the hybrid HSE06 unless a key names another functional. The film is modelled by 6 periodic cells, with no surface, which were chosen from 8 for a low energy and a wide gap. First the learned potential PET-MAD-S 1.6 quenched them from the melt at about 70 K/ps, with springs to keep hot anions from pairing. r²SCAN then aged each by keeping whichever of over 100 local disturbances lowered it, and r²SCAN+rVV10 relaxed it to zero stress. Plain r²SCAN then relaxed its atoms once more. Each site is a random Ta atom of a cell. The film only relaxes about the defect, and isn't melted or annealed with it, so an impurity that was there during growth may be bonded otherwise. Our plane-wave PAW DFT code relaxed each charge at fixed volume and spin, first in r²SCAN (500 eV) from distorted starts and from the neighbouring charges' structures, and then in HSE06 (450 eV) from the best of those, at Γ. Spin–orbit coupling and zero-point motion are left out. Charged cells have Kumagai and Oba's correction, and vertical levels that of Gake et al., both in our own code, with the film's dielectric constants from perturbation theory in r²SCAN, at Γ in one to three of its cells.", "known_error": "In our tests, mostly on vacancies, H and main-group guests in oxides and nitrides, a site's thermodynamic level in HSE06 moved by 0.05 eV in VASP at the same structures (root mean square), by 0.2 in a cell four times as large, and by 0.2 with 60% more starts, which moved a mean of six sites by 0.1. Most hardly moved, and a few by 1 eV or more. Those starts moved HSE06's vertical levels by 0.4 eV, and formation energies in both HSE06 and r²SCAN by 0.2, apart from two sites in Si₃N₄. Where we compared them, HSE06's gaps of such cells lay from about 1.5 eV under measured ones (SiO₂ and AlN) to about 1 over (Nb₂O₅), so whether a level near an edge is in a real film's gap isn't settled.", "check_against_measurements": "In HSE06, eleven vertical levels in amorphous oxides were 0.9 eV from measured absorption, photoemission and detrapping energies (root mean square), which misses our bar of 0.6, though an absorption also has the attraction that these leave out. The error in a change was 1.2 eV, against 2.1 for predicting none. HSE06's thermodynamic levels in two silicate glasses failed against redox potentials in melts: under 80% of pairs were in order, and changes were worse than predicting none. A melt compensates each charge and these cells don't, and the errors follow the defect's charge, by about 1 eV for each unit.", "definitions": "A level is the Fermi level at which two relaxed charges are equal in energy, whatever barrier lies between them. A vertical level keeps the atoms of its first charge, and has no attraction between electron and hole. Each method's edges are its own highest filled and lowest empty levels of the same cell with nothing added. They can be tail states, and they and the film's own traps can lie on the miscoordinated atoms that a fast quench leaves. U is the level at which a charge gains an electron less that at which it loses one. It is given only at sites where every carrier is on or beside the defect, and the spin on the Na changes in both steps with no bond between anions made or broken, so its mean needn't be the difference of the mean levels. A carrier counts as spread if under about half of it lies in a sphere of 15 atoms' volume. So small a cell can't hold a shallow, hydrogen-like state. A state with no unpaired electron is spin-restricted. Each method has its own state of each charge, which is the lowest that it found, except that one with a spread carrier has to be 0.7 eV lower to count, and one with a carrier trapped elsewhere 0.5 eV. Charges that weren't tried can be lower, as the film itself can trap further carriers. A bond is any contact within 0.45 Å of the covalent radii's sum that no third atom bridges at over 80°. Formation energies have the Fermi level at the method's own valence edge, and exchange atoms with bcc Na and bcc Ta. They leave out what the glass itself gained, where undoing the defect shows a gain. If the Na held all the change, its formal valence would be the charge plus 5. An atom's spin or share is that in its Voronoi cell.", "charges_tried": ["−2", "−3", "−4"], "site": "6 of 6", "place_angstrom": [0.82, 4.99, 5.5], "bonds_of_the_Ta_that_was_there_in_r2scan": "O at 1.86, O at 1.92, O at 1.93, O at 1.97, O at 2.06, O at 2.09 Å", "the_host_cells_atoms_by_number_of_bonds_in_r2scan": {"O": {"2": 54, "3": 21}, "Ta": {"4": 1, "5": 9, "6": 18, "7": 2}}, "structure_before_relaxing_made_from_the_r2scan_host": {"lattice_angstrom": [[11.771, -0.259, -0.158], [-0.258, 11.714, 0.072], [-0.147, 0.063, 10.835]], "positions_angstrom": {"O1": [6.88, 5.65, 2.78], "O2": [3.8, 0.93, 8.19], "O3": [10.75, 1.14, 3.87], "O4": [6.19, 8.53, 7.12], "O5": [8.62, 11.17, 3.33], "O6": [0.07, 5.25, 7.31], "O7": [11.25, 5.93, 4.68], "O8": [5.7, 2.17, 9.89], "O9": [7.59, 6.25, 7.73], "O10": [4.79, 5.9, 7.98], "O11": [0.36, 3.97, 9.86], "O12": [8.88, 4.71, 0.42], "O13": [8.34, 9.63, 6.53], "O14": [4.68, 4.22, 3.54], "O15": [10.03, 8.7, 3.91], "O16": [6.92, 3.32, 1.42], "O17": [3.72, 3.0, 0.75], "O18": [0.02, 7.33, 10.18], "O19": [7.99, 8.76, 2.0], "O20": [2.47, 4.02, 6.28], "O21": [2.38, 10.32, 9.46], "O22": [5.54, 10.63, 3.24], "O23": [1.29, 1.76, 7.26], "O24": [2.24, 11.01, 6.67], "O25": [1.93, 5.25, 3.95], "O26": [4.18, 1.75, 5.39], "O27": [5.2, 10.63, 8.81], "O28": [0.22, 9.36, 5.98], "O29": [8.71, 3.28, 3.51], "O30": [5.91, 9.42, 0.52], "O31": [2.63, 3.12, 8.89], "O32": [11.24, 0.87, 9.79], "O33": [4.19, 6.58, 5.5], "O34": [7.0, 7.18, 4.82], "O35": [10.67, 11.43, 1.7], "O36": [6.95, 1.12, 4.34], "O37": [3.32, 9.97, 1.47], "O38": [2.08, 2.46, 3.25], "O39": [4.24, 0.28, 0.14], "O40": [1.94, 1.11, 10.06], "O41": [7.75, 3.27, 7.35], "O42": [1.88, 0.48, 1.67], "O43": [-0.07, 3.37, 5.35], "O44": [5.27, 11.01, 6.23], "O45": [9.28, 1.61, 5.73], "O46": [8.77, 1.92, 9.84], "O47": [9.37, 9.86, 0.3], "O48": [9.12, 7.62, 10.1], "O49": [10.74, 8.2, 1.55], "O50": [4.25, 6.86, 3.08], "O51": [7.81, 0.35, 7.66], "O52": [9.7, 5.87, 2.59], "O53": [6.9, 6.97, 10.6], "O54": [10.74, 9.3, 8.57], "O55": [1.86, 6.74, 6.01], "O56": [1.03, 7.52, 3.08], "O57": [8.87, 1.57, 1.63], "O58": [0.51, 10.06, 0.28], "O59": [6.21, 4.84, 5.71], "O60": [0.43, 10.75, 3.52], "O61": [9.99, 5.4, 8.98], "O62": [2.64, 8.86, 4.65], "O63": [4.86, 3.24, 7.58], "O64": [4.79, 1.31, 2.74], "O65": [1.16, 0.84, 4.98], "O66": [9.68, 7.58, 6.49], "O67": [11.65, 2.16, 1.5], "O68": [6.76, 0.35, 0.83], "O69": [10.55, 11.29, 6.5], "O70": [6.91, 4.48, 9.39], "O71": [3.49, 8.67, 7.61], "O72": [2.02, 6.32, 8.67], "O73": [3.15, 11.3, 4.21], "O74": [10.78, 2.15, 7.67], "O75": [7.52, 9.66, 9.23], "Ta76": [7.51, 8.73, 10.9], "Ta77": [8.28, 4.61, 2.24], "Ta78": [7.33, 2.0, 0.21], "Ta79": [5.55, 5.86, 4.2], "Ta80": [9.51, 9.79, 2.37], "Ta81": [8.82, 1.89, 7.7], "Ta82": [6.67, 10.31, 7.66], "Ta83": [0.74, 2.27, 9.05], "Ta84": [7.74, 7.66, 6.42], "Ta85": [3.79, 2.84, 2.63], "Ta86": [1.61, 10.39, 4.97], "Ta87": [8.26, 5.8, 9.72], "Ta88": [5.14, 0.19, 4.53], "Ta89": [2.67, 7.04, 4.08], "Ta90": [10.46, 1.18, 0.57], "Ta91": [0.7, 1.01, 3.05], "Ta92": [11.39, 1.3, 5.82], "Ta93": [3.27, 2.45, 6.86], "Ta94": [3.26, 6.86, 7.36], "Ta95": [0.15, 5.69, 9.08], "Ta96": [8.71, 1.35, 3.82], "Ta97": [3.45, 10.6, 8.03], "Ta98": [10.39, 9.36, 6.75], "Ta99": [3.81, 2.0, 9.96], "Ta100": [5.1, 10.8, 1.44], "Ta101": [10.8, 8.6, 10.43], "Ta102": [10.94, 7.14, 3.25], "Ta103": [6.14, 4.61, 7.6], "Ta104": [2.13, 10.98, 0.42], "Na105": [0.82, 4.99, 5.5]}}, "gap_in_hse06_ev": 4.88, "gap_in_r2scan_ev": 3.79, "levels": [{"charges": "−2/−3", "above_valence_edge_in_hse06_ev": 2.62, "below_conduction_edge_in_hse06_ev": 2.26, "above_valence_edge_in_r2scan_ev": 1.6, "notes_on_hse06": ["Here the spin changes on the atoms beside the Na, and hardly on the Na itself."]}, {"charges": "−3/−4", "above_valence_edge_in_hse06_ev": 1.52, "below_conduction_edge_in_hse06_ev": 3.35, "above_valence_edge_in_r2scan_ev": 0.78, "notes_on_hse06": ["Here the spin changes on the atoms beside the Na, and hardly on the Na itself."]}, {"charges": "−2/−4", "above_valence_edge_in_hse06_ev": 2.07, "below_conduction_edge_in_hse06_ev": 2.81, "above_valence_edge_in_r2scan_ev": 1.19}], "vertical_levels": [{"from_charge": "−3", "to_charge": "−4", "above_valence_edge_in_hse06_ev": 3.59, "below_conduction_edge_in_hse06_ev": 1.29}], "states_in_hse06": [{"charge": "−2", "unpaired_electrons": 0, "carriers": "on or beside the defect", "lowest_of_the_charges_tried_at_fermi_levels": "below 2.07 eV", "formation_energy_in_r2scan_ev": 11.01, "correction_included_in_hse06_ev": 0.32, "bonds_of_the_added_Na": "O at 2.17, O at 2.28, O at 2.32, O at 2.39, O at 2.56, O at 2.71 Å", "new_bonds_between_anions": ["O7–O66 at 1.45 Å"], "other_minima": [{"uncorrected_energy_over_this_in_hse06_ev": 0.26, "unpaired_electrons": 0}], "unpaired_electrons_tried_in_either_method": [0, 2], "starts": {"HSE06": 2, "r²SCAN": 25}, "largest_force_ev_per_angstrom": 0.019, "relaxed_positions_of_atoms_that_moved_over_0.15_angstrom": {"O1": [6.95, 5.79, 2.94], "O2": [3.95, 0.86, 7.93], "O3": [10.65, 1.2, 3.68], "O4": [6.37, 8.11, 7.51], "O5": [8.73, 11.09, 3.13], "O6": [0.35, 4.41, 7.97], "O7": [9.41, 6.47, 5.22], "O8": [5.25, 2.82, 9.94], "O9": [7.92, 6.03, 8.01], "O10": [4.89, 5.8, 8.16], "O11": [0.96, 3.97, 10.37], "O12": [8.82, 4.19, 0.45], "O13": [8.34, 9.28, 6.67], "O14": [4.84, 4.58, 3.8], "O15": [9.98, 8.88, 4.29], "O16": [6.66, 3.42, 1.44], "O17": [3.42, 3.49, 1.09], "O18": [0.19, 7.35, 10.22], "O19": [8.59, 8.49, 2.17], "O20": [2.97, 3.26, 5.13], "O21": [2.32, 10.61, 9.07], "O22": [5.39, 11.29, 2.31], "O23": [1.36, 1.84, 7.04], "O24": [2.53, 10.73, 6.28], "O25": [2.33, 5.37, 3.33], "O26": [4.45, 1.18, 5.52], "O27": [5.24, 10.48, 9.2], "O28": [0.37, 9.49, 5.88], "O29": [8.46, 3.22, 3.54], "O30": [6.37, 9.36, 0.73], "O31": [2.79, 3.22, 8.59], "O32": [11.25, 1.43, 9.72], "O33": [4.11, 6.59, 5.65], "O34": [6.81, 7.72, 4.82], "O35": [10.53, 11.65, 1.33], "O36": [6.91, 0.87, 4.14], "O37": [3.54, 10.07, 0.64], "O38": [1.64, 2.64, 2.98], "O39": [4.1, 0.72, 0.11], "O40": [1.88, 1.38, 9.88], "O41": [7.63, 3.07, 7.24], "O42": [1.71, 0.39, 1.5], "O44": [5.35, 10.47, 6.71], "O45": [9.18, 1.51, 5.56], "O46": [8.7, 2.03, 9.64], "O47": [9.72, 9.58, 0.34], "O48": [9.35, 7.43, 10.14], "O49": [11.12, 8.17, 2.02], "O50": [4.2, 7.21, 3.35], "O51": [7.93, 0.05, 7.71], "O52": [9.65, 5.66, 2.59], "O53": [7.3, 6.64, 11.02], "O54": [10.74, 9.07, 8.21], "O55": [1.86, 6.65, 6.25], "O56": [0.31, 6.79, 4.2], "O57": [8.62, 1.59, 1.53], "O58": [0.58, 10.06, 0.01], "O59": [6.6, 5.56, 5.98], "O60": [-0.01, 10.75, 3.3], "O61": [10.3, 5.15, 9.37], "O62": [2.1, 8.73, 4.05], "O63": [4.97, 3.4, 7.05], "O64": [4.4, 2.04, 2.99], "O65": [1.11, 0.75, 4.67], "O66": [9.8, 7.23, 6.39], "O67": [11.33, 2.41, 1.43], "O68": [6.69, 0.72, -0.04], "O69": [10.43, 11.23, 6.26], "O70": [7.09, 4.27, 9.42], "O71": [3.54, 8.59, 7.79], "O72": [2.17, 6.23, 8.87], "O73": [3.15, 11.15, 3.8], "O74": [10.71, 1.97, 7.46], "O75": [7.69, 9.42, 9.48], "Ta76": [7.83, 8.47, 11.2], "Ta77": [8.1, 4.51, 2.28], "Ta78": [7.17, 2.56, -0.12], "Ta79": [5.55, 6.29, 4.21], "Ta80": [10.04, 9.92, 2.35], "Ta81": [8.77, 1.68, 7.47], "Ta82": [6.76, 9.99, 7.94], "Ta83": [0.73, 2.6, 8.73], "Ta84": [7.71, 7.38, 6.42], "Ta85": [3.23, 3.67, 3.18], "Ta86": [1.59, 10.49, 4.67], "Ta87": [8.54, 5.64, 9.83], "Ta88": [4.97, 0.56, 3.81], "Ta89": [2.46, 6.93, 4.41], "Ta90": [10.22, 1.49, 0.35], "Ta91": [0.53, 1.17, 2.71], "Ta92": [11.41, 1.51, 5.56], "Ta93": [3.44, 2.32, 6.7], "Ta94": [3.36, 6.83, 7.51], "Ta95": [0.5, 5.51, 9.49], "Ta96": [8.63, 1.22, 3.57], "Ta97": [3.72, 10.7, 7.75], "Ta98": [10.39, 9.44, 6.26], "Ta99": [3.46, 2.56, 10.37], "Ta100": [5.3, 10.92, 0.51], "Ta101": [10.94, 8.64, 10.01], "Ta102": [10.49, 7.14, 3.42], "Ta104": [2.16, 11.16, -0.01], "Na105": [-0.22, 5.49, 6.04]}}, {"charge": "−3", "unpaired_electrons": 1, "carriers": "on or beside the defect", "formation_energy_in_r2scan_ev": 12.61, "correction_included_in_hse06_ev": 0.52, "bonds_of_the_added_Na": "O at 2.26, O at 2.35, O at 2.39, O at 2.45, O at 2.53 Å", "atoms_with_most_spin": [{"atom": "O7", "spin": 0.72, "from_the_added_atom_angstrom": 2.5, "bonds": "Ta at 2.12, Ta at 2.19, Na at 2.53 Å"}, {"atom": "O66", "spin": 0.25, "from_the_added_atom_angstrom": 2.8, "bonds": "Ta at 1.98, Ta at 2.07 Å"}], "other_minima": [{"uncorrected_energy_over_this_in_hse06_ev": 0.91, "unpaired_electrons": 1}], "unpaired_electrons_tried_in_either_method": [1], "starts": {"HSE06": 3, "r²SCAN": 16}, "largest_force_ev_per_angstrom": 0.026, "relaxed_positions_of_atoms_that_moved_over_0.15_angstrom": {"O1": [6.93, 5.87, 2.88], "O2": [3.89, 0.8, 7.89], "O3": [10.63, 1.4, 3.6], "O4": [6.51, 8.08, 7.49], "O5": [8.73, 11.17, 3.1], "O6": [0.4, 4.48, 8.01], "O7": [9.31, 6.49, 4.97], "O8": [5.2, 2.9, 9.96], "O9": [8.07, 5.98, 7.92], "O10": [5.0, 5.72, 8.07], "O11": [1.19, 3.91, 10.35], "O12": [8.73, 4.18, 0.4], "O13": [8.25, 9.5, 6.58], "O14": [4.85, 4.7, 3.74], "O15": [10.09, 8.85, 3.96], "O16": [6.6, 3.46, 1.42], "O17": [3.46, 3.57, 1.13], "O18": [0.37, 7.18, 10.54], "O19": [8.52, 8.5, 2.06], "O20": [3.06, 3.29, 5.13], "O21": [2.21, 10.58, 9.08], "O22": [5.31, 11.26, 2.32], "O23": [1.37, 1.92, 6.93], "O24": [2.38, 10.64, 6.33], "O25": [2.34, 5.44, 3.38], "O26": [4.45, 1.14, 5.52], "O27": [5.17, 10.49, 9.19], "O28": [-0.19, 10.28, 6.02], "O29": [8.37, 3.28, 3.59], "O30": [6.39, 9.42, 0.66], "O31": [2.86, 3.23, 8.5], "O32": [11.22, 1.61, 9.66], "O33": [4.12, 6.58, 5.66], "O34": [6.85, 7.8, 4.78], "O35": [10.52, 11.75, 1.27], "O36": [6.86, 0.9, 4.08], "O37": [3.56, 10.14, 0.6], "O38": [1.64, 2.74, 2.98], "O39": [4.08, 0.81, 0.11], "O40": [1.88, 1.4, 9.77], "O41": [7.8, 3.01, 7.18], "O42": [1.71, 0.58, 1.41], "O43": [-0.16, 3.69, 5.23], "O44": [5.2, 10.33, 6.67], "O45": [9.27, 1.38, 5.52], "O46": [8.66, 1.96, 9.6], "O47": [9.72, 9.64, 0.35], "O48": [9.44, 7.4, 10.19], "O49": [11.1, 8.04, 1.73], "O50": [4.16, 7.38, 3.44], "O51": [7.53, 0.16, 7.61], "O52": [9.63, 5.63, 2.44], "O53": [7.26, 6.71, 10.8], "O54": [10.99, 9.1, 8.71], "O55": [1.88, 6.64, 6.29], "O56": [0.3, 6.81, 4.16], "O57": [8.62, 1.7, 1.51], "O58": [0.74, 10.02, 0.32], "O59": [6.69, 5.6, 5.89], "O60": [-0.03, 10.85, 3.21], "O61": [10.4, 5.13, 9.47], "O62": [1.87, 8.81, 4.29], "O63": [5.11, 3.33, 6.99], "O64": [4.38, 2.07, 3.0], "O65": [1.02, 0.89, 4.63], "O66": [9.82, 7.69, 6.71], "O67": [11.35, 2.51, 1.36], "O68": [6.67, 0.77, -0.04], "O69": [9.8, 11.4, 7.59], "O70": [7.13, 4.25, 9.33], "O71": [3.58, 8.51, 7.87], "O72": [2.25, 6.2, 8.92], "O73": [2.96, 11.25, 3.83], "O74": [10.77, 2.14, 7.34], "O75": [7.72, 9.52, 9.4], "Ta76": [7.85, 8.52, 11.07], "Ta77": [8.04, 4.53, 2.27], "Ta78": [7.13, 2.62, -0.15], "Ta79": [5.58, 6.42, 4.21], "Ta80": [9.95, 9.95, 2.36], "Ta81": [8.82, 1.48, 7.54], "Ta82": [6.67, 9.99, 7.87], "Ta83": [0.74, 2.64, 8.63], "Ta84": [7.89, 7.43, 6.34], "Ta85": [3.26, 3.74, 3.19], "Ta86": [1.39, 10.6, 4.73], "Ta87": [8.6, 5.65, 9.77], "Ta88": [4.88, 0.54, 3.78], "Ta89": [2.43, 6.98, 4.47], "Ta90": [10.21, 1.56, 0.33], "Ta91": [0.52, 1.27, 2.65], "Ta92": [11.4, 1.77, 5.46], "Ta93": [3.51, 2.33, 6.69], "Ta94": [3.45, 6.75, 7.54], "Ta95": [0.61, 5.48, 9.61], "Ta96": [8.59, 1.3, 3.59], "Ta97": [3.62, 10.65, 7.78], "Ta98": [10.23, 9.68, 7.08], "Ta99": [3.4, 2.64, 10.38], "Ta100": [5.31, 10.95, 0.48], "Ta101": [11.12, 8.5, 10.55], "Ta102": [10.48, 7.1, 3.31], "Ta103": [6.44, 4.55, 7.48], "Ta104": [2.17, 11.24, -0.03], "Na105": [-0.39, 5.73, 6.18]}}, {"charge": "−4", "unpaired_electrons": 0, "lowest_of_the_charges_tried_at_fermi_levels": "above 2.07 eV", "formation_energy_in_r2scan_ev": 13.39, "correction_included_in_hse06_ev": 0.84, "bonds_of_the_added_Na": "O at 2.28, O at 2.36, O at 2.37, O at 2.46, O at 2.62 Å", "unpaired_electrons_tried_in_either_method": [0], "starts": {"HSE06": 2, "r²SCAN": 9}, "largest_force_ev_per_angstrom": 0.019, "relaxed_positions_of_atoms_that_moved_over_0.15_angstrom": {"O1": [6.93, 5.86, 2.88], "O2": [3.91, 0.78, 7.88], "O3": [10.64, 1.42, 3.6], "O4": [6.58, 8.03, 7.45], "O5": [8.74, 11.17, 3.11], "O6": [0.41, 4.47, 8.02], "O7": [9.23, 6.48, 4.88], "O8": [5.19, 2.91, 9.97], "O9": [8.12, 5.93, 7.88], "O10": [5.01, 5.71, 8.06], "O11": [1.22, 3.89, 10.36], "O12": [8.73, 4.14, 0.36], "O14": [4.84, 4.7, 3.73], "O15": [10.07, 8.85, 3.97], "O16": [6.62, 3.47, 1.41], "O17": [3.46, 3.56, 1.14], "O18": [0.39, 7.15, 10.59], "O19": [8.48, 8.51, 2.05], "O20": [3.06, 3.28, 5.13], "O21": [2.22, 10.56, 9.09], "O22": [5.31, 11.26, 2.3], "O23": [1.38, 1.91, 6.93], "O24": [2.39, 10.62, 6.35], "O25": [2.32, 5.43, 3.39], "O26": [4.47, 1.12, 5.52], "O27": [5.18, 10.47, 9.18], "O28": [-0.2, 10.29, 6.09], "O29": [8.42, 3.29, 3.55], "O30": [6.41, 9.42, 0.63], "O31": [2.87, 3.21, 8.5], "O32": [11.23, 1.62, 9.66], "O33": [4.11, 6.56, 5.66], "O34": [6.84, 7.8, 4.78], "O35": [10.54, 11.74, 1.27], "O36": [6.85, 0.91, 4.06], "O37": [3.58, 10.13, 0.59], "O38": [1.64, 2.73, 2.99], "O39": [4.08, 0.81, 0.11], "O40": [1.89, 1.38, 9.76], "O41": [7.8, 3.0, 7.17], "O42": [1.72, 0.58, 1.41], "O43": [-0.16, 3.7, 5.24], "O44": [5.2, 10.28, 6.65], "O45": [9.28, 1.36, 5.52], "O46": [8.66, 1.93, 9.58], "O47": [9.71, 9.65, 0.35], "O48": [9.46, 7.4, 10.19], "O49": [11.06, 8.08, 1.77], "O50": [4.14, 7.38, 3.46], "O51": [7.5, 0.15, 7.56], "O52": [9.64, 5.65, 2.27], "O53": [7.28, 6.7, 10.78], "O54": [11.05, 9.18, 8.82], "O55": [1.87, 6.61, 6.3], "O56": [0.24, 6.78, 4.19], "O57": [8.62, 1.68, 1.5], "O58": [0.8, 9.98, 0.39], "O59": [6.7, 5.58, 5.87], "O60": [-0.03, 10.85, 3.23], "O61": [10.42, 5.12, 9.48], "O62": [1.83, 8.79, 4.32], "O63": [5.12, 3.31, 6.99], "O64": [4.36, 2.04, 3.0], "O65": [1.02, 0.88, 4.65], "O66": [9.82, 7.76, 6.95], "O67": [11.34, 2.51, 1.36], "O68": [6.67, 0.78, -0.05], "O69": [9.75, 11.42, 7.69], "O70": [7.13, 4.25, 9.31], "O71": [3.6, 8.48, 7.87], "O72": [2.25, 6.18, 8.92], "O73": [2.95, 11.23, 3.84], "O74": [10.78, 2.12, 7.33], "O75": [7.73, 9.51, 9.36], "Ta76": [7.87, 8.52, 11.06], "Ta77": [8.07, 4.55, 2.25], "Ta78": [7.14, 2.64, -0.16], "Ta79": [5.6, 6.45, 4.22], "Ta80": [9.97, 9.91, 2.37], "Ta81": [8.82, 1.43, 7.55], "Ta82": [6.7, 9.93, 7.8], "Ta83": [0.75, 2.63, 8.63], "Ta84": [8.02, 7.4, 6.31], "Ta85": [3.27, 3.74, 3.19], "Ta86": [1.38, 10.59, 4.77], "Ta87": [8.62, 5.64, 9.75], "Ta88": [4.87, 0.52, 3.77], "Ta89": [2.4, 6.96, 4.49], "Ta90": [10.21, 1.55, 0.33], "Ta91": [0.52, 1.27, 2.65], "Ta92": [11.4, 1.78, 5.46], "Ta93": [3.52, 2.31, 6.69], "Ta94": [3.47, 6.72, 7.54], "Ta95": [0.63, 5.47, 9.63], "Ta96": [8.6, 1.28, 3.58], "Ta97": [3.65, 10.63, 7.8], "Ta98": [10.24, 9.68, 7.19], "Ta99": [3.39, 2.63, 10.38], "Ta100": [5.33, 10.95, 0.45], "Ta101": [11.14, 8.47, 10.65], "Ta102": [10.35, 7.02, 3.44], "Ta103": [6.47, 4.52, 7.44], "Ta104": [2.18, 11.22, -0.02], "Na105": [-0.42, 5.74, 6.22]}}]}